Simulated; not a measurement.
{"formula": "Ba2MoO4", "space_group": "Immm", "property": "altermagnetism and spin splitting", "method": {"name": "r²SCAN+U (U = 2.7 eV on Mo)", "program": "dft", "known_error": "Its classing of a given order agreed with a second analysis for all 137 antiferromagnets in our tests, so it is as sure as the calculated order and structure."}, "notes": ["These values belong to the calculated collinear order, which may well not be the real one, and another order would have others.", "The remaining notes are on the crystal's structure and ground state.", "r²SCAN+U can choose the wrong magnetic order, or give one to a crystal that really has none.", "With a U, an order of the d orbitals can distort a crystal far more than it really does."], "caution": "The crystal's structure or ground state is in some doubt; see the notes after the results.", "structure": {"cell": {"a": 3.971, "b": 4.116, "c": 13.548}, "sites": [["Ba", "4i", 0, 0, 0.3523], ["Mo", "2a", 0, 0, 0], ["O", "2b", 0, 0.5, 0.5], ["O", "2d", 0.5, 0, 0.5], ["O", "4i", 0, 0, 0.155]], "relaxed_in": "r²SCAN+U (U = 2.7 eV on Mo)", "starting_structure": "a calculated one, made by putting other elements into a structure from the Materials Project or the Crystallography Open Database and relaxing it with the learned potential PET-OMat"}, "values": {"is_altermagnet": false, "largest_spin_moment_within_a_sphere_μB": 1.08}, "ground_state": {"method": "r²SCAN+U", "program": "dft", "energy_above_hull_meV_per_atom": 14, "magnetic_order": "antiferromagnetic", "kind_of_order_is_decided_in_this_method": false}, "notes_on_the_results": {"notes": ["In the calculated order, spins are parallel out to 3.97 Å, and opposed in all of the Mo–Mo pairs at 4.12 Å and in all at 5.72 Å. The real crystal's pattern can be another.", "It isn't an altermagnet, since a translation takes one spin's atoms to the other's, which makes the two spins' bands the same at every k-point. None of the orders that were searched is one.", "The remaining notes are on the crystal's structure and ground state.", "The crystal's relaxation began in space group I4/mmm with 7 atoms in the primitive cell, and didn't keep that symmetry.", "The crystal lies 14 meV per atom above another structure of this formula, one from Alexandria in space group Immm too but with its atoms arranged differently.", "The magnetic order is undecided, since the states that were compared may fill their orbitals differently.", "Against the structure on which the magnetic orders were first compared, the lowest one's relaxation strains the crystal by up to 1.9%.", "The crystal comes out as a metal with its U, which suits insulators: a U favours moments, and an order of charges or orbitals that would open a gap can be missed."]}}